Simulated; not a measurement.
{"subject": "Segregation of Al to the coincidence interface of Rh(111) with bcc Ta(110)", "series": ["Guests at the coincidence interface of Rh(111) with bcc Ta(110), in which the guest changes", "Al at the interfaces of Rh (fcc), in which the other material or the faces that meet changes"], "method": "Plane-wave PAW r²SCAN, at a cutoff of 450 eV, with no spin–orbit coupling, zero-point energy or entropy. The periodic cell has 124 sites and one guest for every 0.75 nm² of the interface, 8.1 Å from its images. Its size is fixed, and its second interface, whose atoms are held, is 15.5 Å away across the Rh. The learned potential PET-MAD proposed forms at the interface from 27 starts. r²SCAN relaxed 7 of those forms, mostly the likeliest to be lowest. The perfect crystal, in a cell of 108 sites, was searched likewise. The starts had the guest both on sites and in holes, and an atom that it replaces goes to the perfect crystal. A guest beside a vacancy wasn't tried, and a large one may lie lower there. Nor was it tried on the sites of the Ta or inside that, where it may lie lower. Relaxations ran to 0.015 eV/Å, looser than the program's default, on 5 k-points with a Gaussian smearing of 0.25 eV. Each energy is a single point on 32 k-points, at a smearing of 0.15 eV, with a search for lower electronic states, extrapolated to no smearing. In those the program solves a few k-points and interpolates to the rest, which isn't its default, and the search's trials take a coarser mesh. The other cells' meshes are about as dense. The other methods are such single points on r²SCAN's lowest structures, scaled to their own volume of Rh: PBEsol (360 eV, lengths × 0.9943) and RPBE (360 eV, lengths × 1.0142). Neighbours are an element's atoms up to 1.25 times as far as its nearest. A segregation energy is a form's energy less that of the guest's lowest form in the perfect crystal, so a negative one means that the interface binds it. Whether the guest would dissolve or precipitate isn't tested.", "known_errors": "In our tests on 6 cases at interfaces, twice the area moved the lowest segregation energy by 0.04 eV on average (8% of the mean size, and at most 0.11 eV), and the change in the work of separation by 0.07 eV on average (8% of the mean size, and at most 0.18 eV). Harder searches on other potentials found a form over 0.05 eV lower, in the bulk or at the interface, in none of 20 random cases, and on the faces in 4 of 20. None of those tests had a compound wire or SiO2. ", "lab_check": "Too few measurements could be compared to pass or fail our segregation energies at interfaces. Against the only one, a loosely measured enthalpy at Al's interface with Al₂O₃, r²SCAN bound the guest too weakly, by 57% of the measured size.", "clean_interface": {"method": "r²SCAN", "surface_cells_of_wire_and_partner": [6, 5], "angle_between_their_shortest_lattice_vectors_deg": 19.5, "wire_strain_percent": 0, "partner_principal_strains_percent": [-0.4, -2.4], "wire_thickness_A": 15.5, "partner_thickness_A": 9.3, "wire_atoms_in_a_full_layer": 12, "wire_atoms_added_at_the_interface": 0, "wires_outer_layers": [{"atoms": 12, "spacing_from_the_partners_first_layer_A": 2.26}], "pairs_across_the_interface": {"Rh-Ta": {"shortest_A": 2.46, "within_3.74_A": {"pairs_per_nm2": 56.0, "mean_A": 2.99}}}, "work_of_separation_J_m2": 5.4, "work_of_parting_one_layer_within_the_wire_J_m2": 3.47, "found_by": "learned potentials' searches over translations and the number of the wire's atoms, with the lowest forms relaxed in r²SCAN. The orientation and termination were chosen, and the interface was kept sharp."}, "in_the_perfect_crystal": [{"form": "in place of Rh", "r²SCAN": {"site_without_the_guest": {"neighbours": "12 Rh at a mean 2.69 Å", "Voronoi_volume_A3": 13.7}, "guest_to_neighbours_A": {"Rh": [2.68, 2.68, 2.68, 2.68, 2.68, 2.68, 2.68, 2.68, 2.68, 2.68, 2.68, 2.68]}, "guest_Voronoi_volume_A3": 13.6, "largest_move_of_the_host_A": 0.01, "guest_Bader_charge_e": 2.13}}], "at_the_interface": [{"form": "in place of Rh, 3.4 Å from the plane", "such_places_per_nm2": 2.67, "r²SCAN": {"site_without_the_guest": {"neighbours": "12 Rh at a mean 2.69 Å", "Voronoi_volume_A3": 13.8}, "guest_to_neighbours_A": {"Rh": [2.62, 2.64, 2.64, 2.65, 2.67, 2.67, 2.68, 2.7, 2.72, 2.72, 2.74, 2.83]}, "guest_Voronoi_volume_A3": 13.7, "largest_move_of_the_host_A": 0.07, "guest_Bader_charge_e": 2.08, "segregation_energy_eV": -0.04}}, {"form": "in place of Rh, 3.4 Å from the plane", "such_places_per_nm2": 2.67, "r²SCAN": {"site_without_the_guest": {"neighbours": "12 Rh at a mean 2.70 Å", "Voronoi_volume_A3": 13.9}, "guest_to_neighbours_A": {"Rh": [2.65, 2.65, 2.66, 2.67, 2.68, 2.68, 2.71, 2.71, 2.72, 2.73, 2.76, 2.76]}, "guest_Voronoi_volume_A3": 13.9, "largest_move_of_the_host_A": 0.04, "guest_Bader_charge_e": 2.05, "segregation_energy_eV": -0.03}}, {"form": "in place of Rh, 3.4 Å from the plane", "such_places_per_nm2": 2.67, "r²SCAN": {"site_without_the_guest": {"neighbours": "12 Rh at a mean 2.70 Å", "Voronoi_volume_A3": 13.9}, "guest_to_neighbours_A": {"Rh": [2.65, 2.65, 2.67, 2.67, 2.67, 2.68, 2.69, 2.71, 2.71, 2.72, 2.73, 2.76]}, "guest_Voronoi_volume_A3": 13.8, "largest_move_of_the_host_A": 0.04, "guest_Bader_charge_e": 2.06, "segregation_energy_eV": 0.02}}, {"form": "in place of Rh, 3.4 Å from the plane", "such_places_per_nm2": 2.67, "r²SCAN": {"site_without_the_guest": {"neighbours": "12 Rh at a mean 2.69 Å", "Voronoi_volume_A3": 13.8}, "guest_to_neighbours_A": {"Rh": [2.64, 2.65, 2.65, 2.66, 2.67, 2.67, 2.68, 2.69, 2.7, 2.72, 2.74, 2.74]}, "guest_Voronoi_volume_A3": 13.7, "largest_move_of_the_host_A": 0.07, "guest_Bader_charge_e": 2.08, "segregation_energy_eV": 0.05}}, {"form": "in place of Rh, 3.4 Å from the plane", "such_places_per_nm2": 2.67, "r²SCAN": {"site_without_the_guest": {"neighbours": "12 Rh at a mean 2.70 Å", "Voronoi_volume_A3": 14.0}, "guest_to_neighbours_A": {"Rh": [2.63, 2.63, 2.68, 2.68, 2.69, 2.7, 2.71, 2.72, 2.72, 2.72, 2.73, 2.8]}, "guest_Voronoi_volume_A3": 13.9, "largest_move_of_the_host_A": 0.05, "guest_Bader_charge_e": 2.05, "segregation_energy_eV": 0.05}}, {"form": "in place of Rh, 3.4 Å from the plane (the tightest site)", "such_places_per_nm2": 2.67, "r²SCAN": {"site_without_the_guest": {"neighbours": "12 Rh at a mean 2.69 Å", "Voronoi_volume_A3": 13.8}, "guest_to_neighbours_A": {"Rh": [2.62, 2.66, 2.66, 2.66, 2.67, 2.67, 2.67, 2.68, 2.69, 2.73, 2.73, 2.82]}, "guest_Voronoi_volume_A3": 13.7, "largest_move_of_the_host_A": 0.06, "guest_Bader_charge_e": 2.08, "segregation_energy_eV": 0.09}}, {"form": "in place of Rh, 1.1 Å from the plane (the roomiest site)", "such_places_per_nm2": 2.67, "r²SCAN": {"site_without_the_guest": {"neighbours": "1 Ta at a mean 2.47 Å and 9 Rh at a mean 2.72 Å", "Voronoi_volume_A3": 14.6}, "guest_off_that_site_A": 0.37, "guest_to_neighbours_A": {"Rh": [2.46, 2.55, 2.55, 2.62, 2.64, 2.64, 2.67, 2.73, 2.81], "Ta": [2.72]}, "guest_Voronoi_volume_A3": 14.2, "largest_move_of_the_host_A": 0.16, "guest_Bader_charge_e": 1.89, "segregation_energy_eV": 0.81}}], "lowest_form": {"segregation_energy_eV": {"r²SCAN": -0.04, "PBEsol": -0.08, "RPBE": -0.05}, "agreement": "In PBEsol the interface binds the guest. In r²SCAN and RPBE the value is within 0.05 eV of zero. They span 0.04 eV, or 50% of the largest."}, "cohesion": {"method": "The cell is parted between its two materials by 13 Å of vacuum, with a dipole correction, and relaxed. The change in the work of separation is the guest's energy on the faces less that in its lowest form at the interface (Rice and Wang's measure), so a positive one strengthens it and a negative one embrittles it. This is ideal brittle parting, with no plasticity, and it matters only as far as the guest gathers there. r²SCAN relaxed 3 of the potential's forms on the faces. The two materials stay joined at the cell's second interface.", "lab_check": "This sort missed its lab check, of the sign of a guest's effect on adhesion. With the guest in the lowest form that counted on either face, r²SCAN (in some cases r²SCAN+rVV10) had the right sign in 12 of 13 cases where it lowers a measured adhesion, and in 6 of 11 where it raises one (3 of 11 before we found values on oxides' faces unsound, and stopped counting them). With the guest kept on the wire's face those were 9 of 13 and 9 of 11. Most of the measurements are loose, and a bare face can be far more reactive than a real one.", "doubts": ["Some of these results are doubtful; see the notes after them."], "with_the_guest_on_the_face_of_the_wire": {"form": "in place of Rh, 2.1 Å beneath the outermost plane of the face of Rh", "r²SCAN": {"site_without_the_guest": {"neighbours": "12 Rh at a mean 2.68 Å", "Voronoi_volume_A3": 13.5}, "guest_to_neighbours_A": {"Rh": [2.61, 2.61, 2.61, 2.65, 2.65, 2.67, 2.67, 2.68, 2.69, 2.69, 2.69, 2.69]}, "guest_Voronoi_volume_A3": 13.3, "largest_move_of_the_host_A": 0.04, "guest_Bader_charge_e": 2.19, "change_in_work_function_eV": -0.04, "segregation_energy_eV": -0.24}, "change_in_work_of_separation_eV_per_guest": {"r²SCAN": -0.2, "PBEsol": -0.13, "RPBE": -0.16}}, "with_the_guest_on_the_face_of_the_other_material": {"form": "added, 1.9 Å beyond the outermost plane of the face of Ta", "r²SCAN": {"guest_to_neighbours_A": {"Ta": [2.63, 2.63, 2.94, 2.94]}, "largest_move_of_the_host_A": 0.13, "guest_Bader_charge_e": 0.13, "change_in_work_function_eV": -0.36}}, "notes_on_the_results": {"doubts": ["In r²SCAN, on the faces, the cell without the guest is magnetic, which may be an artefact.", "The clean Rh parts more easily within itself, so this isn't where the joint would break, and its own atoms may also gain by staying on the other face."]}}, "structure": {"about": "The lowest form at the interface, relaxed in r²SCAN, in Å, from the guest outwards. The interface is normal to z.", "cell": [[-4.031, 6.982, 0.0], [-6.718, -6.982, 0.0], [-1.686, 0.512, 24.852]], "atoms": "Al 0.00 0.00 0.00; Rh 1.30 -2.27 0.04; Rh -0.03 -1.50 -2.17; Rh -1.39 -2.25 0.01; Rh 0.04 1.48 2.19; Rh 1.31 0.83 -2.17; Rh 2.67 0.07 0.02; Rh -1.33 2.33 -0.01; Rh -1.36 0.82 -2.18; Rh -2.72 0.06 0.01; Rh 1.32 2.38 0.01; Rh -1.36 -0.70 2.27; Rh 1.43 -0.78 2.32; Rh 2.65 -1.50 -2.16; Rh -2.72 -1.50 -2.17; Rh -0.11 -3.03 2.30; Rh -0.03 3.15 -2.17; Rh -2.68 1.67 2.21; Rh 2.68 1.67 2.22; Ta 0.22 -0.53 4.51; Rh -0.02 -4.58 0.01; Rh 1.32 -3.83 -2.17; Rh -1.36 -3.82 -2.17; Rh 1.32 -0.73 -4.36; Rh -1.37 -0.72 -4.36; Rh 4.01 0.82 -2.18; Rh -0.03 1.60 -4.36; Rh -3.97 -0.78 2.31; Rh 2.67 3.15 -2.17; Rh -4.05 0.84 -2.18; Rh 4.02 -0.70 2.28; Rh -1.39 3.87 2.27; Rh -0.05 4.72 0.02; Rh 1.23 3.94 2.29; Rh -2.75 -3.11 2.27; Ta -0.29 2.31 4.50; Ta -2.69 0.78 4.52; Ta 2.68 0.79 4.53; Rh -0.03 -3.05 -4.38; Ta -2.14 -1.94 4.50; Rh -2.69 -4.63 -0.01; Rh 2.67 1.61 -4.38; Rh -2.72 1.61 -4.38; Rh 2.65 4.70 0.04; Ta 0.88 -3.39 4.53; Rh 2.66 -3.05 -4.36; Rh 4.00 -0.73 -4.36; Rh -2.71 -3.04 -4.36; Rh -4.06 -0.72 -4.36; Rh 1.32 3.93 -4.37; Rh -1.31 -5.46 2.19; Rh 1.32 5.47 -2.17; Ta 2.22 3.60 4.53; Rh -0.03 0.05 -6.55; Ta -1.64 -4.69 4.50; Ta -0.80 5.05 4.51; Ta -5.15 -0.53 4.52; Ta -1.21 0.13 6.88; Rh 1.32 -2.26 -6.56; Rh -1.37 -5.38 -4.37; Rh 2.66 0.05 -6.56; Rh -1.37 -2.27 -6.56; Rh -1.35 -6.96 0.00; Rh -2.72 0.05 -6.56; Rh 1.31 2.38 -6.56; Rh -1.37 2.39 -6.56; Ta 1.20 1.54 6.87; Ta 1.73 -1.25 6.88; Ta -0.66 -2.66 6.89; Ta -1.74 2.93 6.89; Ta -3.64 -1.25 6.88; Rh -0.03 -4.60 -6.55; Rh 3.99 2.38 -6.55; Ta 4.16 0.13 6.89; Rh -0.02 4.71 -6.56; Ta 0.69 4.33 6.90; Ta -4.17 1.54 6.87; Rh 5.34 0.05 -6.56; Rh 2.66 4.72 -6.56; Ta -3.08 -4.05 6.89; Rh 1.32 0.82 -8.74; Rh -1.40 0.85 -8.73; Rh -0.02 -1.49 -8.77; Ta 0.25 -0.57 9.22; Rh 2.68 -1.51 -8.75; Rh -2.69 -1.51 -8.74; Rh -0.03 3.14 -8.75; Ta -0.26 2.22 9.25; Rh 1.29 -3.79 -8.73; Rh 3.97 0.85 -8.73; Ta 2.68 0.83 9.23; Rh -1.38 -3.84 -8.74; Ta -2.70 0.83 9.23; Rh 2.64 3.19 -8.73; Ta -2.13 -1.97 9.24; Ta 0.81 -3.35 9.24; Ta 2.16 3.63 9.24; Rh 1.33 5.49 -8.77; Ta -1.60 -4.76 9.24; Ta -0.79 5.01 9.24; Ta -5.12 -0.57 9.22; Rh -0.02 -6.16 -8.74; Rh -0.04 1.53 -10.96; Rh -1.33 -0.67 -11.00; Rh 1.41 -0.75 -11.05; Rh 2.61 1.68 -10.92; Rh -2.76 1.68 -10.92; Rh -0.11 -3.01 -11.02; Ta -1.28 0.15 11.58; Rh 4.05 -0.67 -11.00; Rh 2.66 -3.09 -11.02; Rh -2.71 -3.09 -11.02; Rh -3.96 -0.75 -11.05; Ta 1.24 1.46 11.61; Rh 1.24 3.97 -11.02; Ta 1.73 -1.29 11.61; Ta -0.63 -2.70 11.61; Ta -1.74 2.97 11.60; Ta -3.64 -1.29 11.61; Ta 4.10 0.15 11.58; Rh -1.39 -5.46 -10.96; Ta 0.72 4.28 11.61; Ta -4.14 1.46 11.61; Ta -3.08 -4.01 11.60"}, "run_times": ["relaxations with the learned potential PET-MAD, which propose the guest's sites, 3 runs (108 to 124 atoms): 85 to 145 s each on 16 vCPUs (AMD EPYC).", "r²SCAN relaxation, 12 runs (108 to 124 atoms): 100 to 2,571 s each on 8 vCPUs (AMD EPYC, Intel Xeon).", "r²SCAN single point, with a search for lower electronic states, in the DFT code, 2 runs (108 to 124 atoms): 33 to 113 s each on one H200.", "r²SCAN single point, with a search for lower electronic states, in the DFT code, 9 runs (108 to 124 atoms): 384 to 1,778 s each on 16 vCPUs (AMD EPYC, Intel Xeon).", "PBEsol stresses of the perfect crystal, for its lattice, in the DFT code (1 atoms): 6 s on 16 vCPUs (AMD EPYC).", "PBEsol single point, with a search for lower electronic states, in the DFT code, 2 runs (108 atoms): 144 to 187 s each on 8 vCPUs (AMD EPYC).", "RPBE stresses of the perfect crystal, for its lattice, in the DFT code (1 atoms): 5 s on 16 vCPUs (AMD EPYC).", "RPBE single point, with a search for lower electronic states, in the DFT code, 2 runs (108 atoms): 247 to 301 s each on 8 vCPUs (AMD EPYC).", "PBEsol single point, with a search for lower electronic states, in the DFT code, 4 runs (124 to 125 atoms): 26 to 45 s each on one H100.", "PBEsol single point, with a search for lower electronic states, in the DFT code (124 atoms): 470 s on 16 vCPUs (AMD EPYC).", "RPBE single point, with a search for lower electronic states, in the DFT code, 4 runs (124 to 125 atoms): 30 to 47 s each on one H100.", "RPBE single point, with a search for lower electronic states, in the DFT code (124 atoms): 485 s on 16 vCPUs (Intel Xeon).", "r²SCAN relaxation, in which at least one calculation stopped for want of memory, 5 runs: 461 to 827 s each on 8 vCPUs (AMD EPYC, AMD EPYC 9755, Intel Xeon).", "r²SCAN relaxation (124 atoms): 17 s on one H200.", "r²SCAN relaxation, 4 runs (124 to 125 atoms): 16 to 19 s each on one H100.", "r²SCAN single point, with a search for lower electronic states, in the DFT code, 3 runs (124 to 125 atoms): 132 to 145 s each on one H100."]}